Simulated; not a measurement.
{"formula": "Co4Ni7Ir", "space_group": "P-1", "property": "Mössbauer parameters", "of": {"nucleus": "193Ir"}, "method": {"name": "r²SCAN", "program": "dft", "known_error": "These runs use the DFT code's usual PAW data, as the ground state did."}, "notes": ["The hyperfine field rests on the calculated magnetic order, leaves out its orbital and dipolar parts, which can be as large, and isn't given as a value. It has hardly been tested at this nucleus, and may be several times off.", "Spin–orbit coupling is left out, which can move the gradients at and beside Ir. In our tests it moved some heavy elements' by next to nothing, and Bi's in Bi₂Se₃ by over half.", "The gradients are those of the magnetic state, whose order, uneven filling of the orbitals or slight distortion can give a site a gradient or an asymmetry that the structure's symmetry forbids.", "The remaining notes are on the crystal's structure and ground state.", "r²SCAN puts the magnetic metals Cr, Fe and Co too low in energy beside many of their compounds, so one that has been made can seem unstable, most of all where that element is among its competing phases.", "r²SCAN can give a metal moments that are too large, or that the real one lacks, and can choose the wrong order."], "values": {"sites": {"Ir": {"isomer_shift_mm_per_s": 1.16, "quadrupole_splitting_mm_per_s": -0.54, "Vzz_1e21_V_per_m2": -3.46, "asymmetry": 0.35, "Vzz_axis": "at 49° to its shortest bond (to Ni)", "contact_hyperfine_field_T": null}}}, "structure": {"cell": {"a": 4.276, "b": 5.049, "c": 6.523, "alpha": 79.08, "beta": 72.69, "gamma": 89.77}, "sites": [["Co", "2i", 0.0043, 0.6685, 0.3388], ["Co", "2i", 0.4994, 0.9158, 0.3379], ["Ni", "1a", 0, 0, 0], ["Ni", "2i", 0.0002, 0.8382, 0.6644], ["Ni", "2i", 0.5001, 0.4159, 0.3373], ["Ni", "2i", 0.4994, 0.7558, 0.9993], ["Ir", "1c", 0, 0.5, 0]], "relaxed_in": "r²SCAN", "starting_structure": "a calculated one from the Alexandria database"}, "ground_state": {"method": "r²SCAN", "program": "dft", "energy_above_hull_meV_per_atom": 16, "magnetic_order": "ferromagnetic"}, "notes_on_the_results": {"notes": ["The parameters are for atoms at rest. Velocities are for the γ ray of 73 keV. The splitting has the sign of eQVzz, for the ground level's tabulated quadrupole moment Q of +751 mb (Stone, IAEA, INDC(NDS)-0833, 2021).", "At Ir the calculation gives a contact hyperfine field of −51.2 T, counted as positive along the crystal's net spin moment.", "By Löwdin's projections in the DFT code, Ir's d orbitals hold 8.12 electrons, and dxy + dx²−y² − (dxz + dyz)/2 − dz² is −0.01, with z along the axis of Vzz. These counts move charge from anions to cations, so they compare only between sites with like neighbours, and to about 0.03 electron. A positive imbalance makes Vzz more positive, but uneven p orbitals, which aren't counted, often outweigh it.", "The isomer shift is against Ir metal, from the density at the nucleus by a straight line that is fitted to the measured shifts of 7 sites. So few sites make the known error itself unsure, and five of them are complex ions, which we calculated in salts of our own choice."]}, "run_times": {"this_property": ["r²SCAN single point with electric field gradients (12 atoms, 1,512 k-points, spin-polarised): 6.4 min on 16 vCPUs (Intel Xeon).", "r²SCAN single point with electric field gradients on a coarser k-mesh as a check (12 atoms, 700 k-points, spin-polarised): 1.8 min on 16 vCPUs (Intel Xeon).", "r²SCAN single point (12 atoms, 700 k-points, spin-polarised): 2.9 min on 16 vCPUs (AMD EPYC).", "Together these used 2.9 vCPU-hours."]}}